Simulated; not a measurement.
{"formula": "ZnAs", "space_group": "Imm2", "property": "Bader charges", "method": {"name": "r²SCAN, with Bader's analysis of the density", "program": "our DFT code", "known_error": "In our tests on over 100 crystals, our DFT code's and VASP's mean charges of an element differed by 0.01 e in the median, and by about 0.3 e at most, in perchlorates, where our DFT code's match a calculation with all the electrons."}, "notes": ["A Bader charge is not an oxidation state: in a salt it's usually smaller, and in an alloy it also counts how the atoms share the space.", "Our own script averages the atoms' charges, and gives any maximum of the density on a bond between two like atoms of a non-metal or metalloid to those atoms.", "Electrons between the atoms, as in an electride, count as an atom's unless the density has a maximum there."], "structure": {"cell": {"a": 2.93, "b": 4.152, "c": 6.691}, "sites": [["Zn", "2a", 0, 0, 0], ["As", "2b", 0, 0.5, 0.1904]], "relaxed_in": "r²SCAN", "starting_structure": "a calculated one from the Alexandria database"}, "values": {"mean_charges_e": {"Zn": 0.55, "As": -0.55}, "mean_basin_volumes_Å3": {"Zn": 15.0, "As": 25.7}}, "ground_state": {"method": "r²SCAN", "program": "our DFT code", "energy_above_hull_meV_per_atom": 88, "magnetic_order": "none"}, "notes_on_the_results": {"notes": ["The remaining notes are on the crystal's structure and ground state.", "Another structure of this formula, a measured one (COD 4340532) in space group Pbca, lies 65 meV per atom below the crystal."]}, "run_times": {"this_property": ["Our DFT code, r²SCAN single point with Bader charges (2 atoms, 6,144 k-points): 34 s on 4 vCPUs (Intel Xeon)."]}}